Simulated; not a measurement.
{"title": "Si(SiH₃)₄(g) + H* → Si(SiH₃)₃* + SiH₄(g), at a surface Sn atom next to Ge on H-covered Ge(001)-2×1", "sort": "exchange with a surface group", "process": "epitaxy on Ge from the vapour, or its doping, pretreatment or contamination", "equation": "Si(SiH₃)₄(g) + H* → Si(SiH₃)₃* + SiH₄(g)", "surface": "H-covered Ge(001)-2×1: rows of dimers, eight to a cell. Each dangling bond bears H. The site is the two atoms of one dimer (Sn and Ge), which each bear H. The step takes place at the first of those two atoms. In the equation, * marks a group on the surface.", "molecules": ["neopentasilane"], "series": [{"series": "exchange with a surface group, as the reaction changes (crystal: Ge; face: (001)-2×1; cover of the other sites: H; at a surface Sn atom next to Ge)", "what_changes": "the reaction", "here": "Si(SiH₃)₄(g) + H* → Si(SiH₃)₃* + SiH₄(g)"}, {"series": "exchange with a surface group, as the site's atoms change (reaction: Si(SiH₃)₄(g) + H* → Si(SiH₃)₃* + SiH₄(g); crystal: Ge; face: (001)-2×1; cover of the other sites: H)", "what_changes": "the site's atoms", "here": "at a surface Sn atom next to Ge"}], "method": {"slab": "The slab has 7 atomic layers, and was built at the bulk's r²SCAN+rVV10 lattice constants. Its lowest two layers are held, as is the underside's ending of H. The top's reconstruction and cover were chosen, and weren't tested against others. For this record DFT relaxed all but the 64 held atoms of the slab's 160 (SnGe₁₁₁H₄₈), in a periodic cell of 16.00 by 16.00 Å at 90° (2.56 nm²) that is 30 Å high.", "dft": "Plane-wave PAW DFT in our DFT code, with a cutoff of 510 eV (around which the plane waves fade out), the single k-point (0.25, 0.25), Gaussian smearing of 0.02 eV and a dipole correction. Each gas is one molecule in a box, at the same cutoff. Structures were converged on r²SCAN+rVV10's own forces, to 0.03 eV/Å unless a doubt says otherwise, by our optimiser, in which a learned potential only chooses the next point. Each energy is then a single point with a search for lower electronic states, magnetic ones included. The values in HSE06-D3(BJ), rev-vdW-DF2 and RPBE are such single points on r²SCAN+rVV10's structures, and not those methods' own minima or saddles. RPBE has no dispersion term, so can put a state that dispersion binds, as it does a large adsorbed molecule, far too high.", "search": "Paths were searched with the potential PET-MAD (PET-MAD-S 1.6, learned from r²SCAN without spin), with D3(BJ) added. From 1 choice of reacting atoms it relaxed 336 poses with the bonds half made, tried to climb from 54 of them to saddles, and drove the bonds from 30 other starts, and found 6 paths, repeats included. 4 of the lowest paths were then tried in DFT. The record gives one that runs downhill from the gas if there is one, and otherwise the lowest, preferring those without side reactions. Each saddle has a negative curvature in DFT, and was followed down on both sides. A lower path, or another reaction altogether, may exist. Any barrier between the gas and the path's start wasn't searched for in DFT.", "clusters": "A value “on a cluster” is the slab's in HSE06-D3(BJ), plus the named method's less HSE06-D3(BJ)'s on H22Ge3Si5Sn, which is cut from each structure around the reacting atoms, with H on its 8 cut bonds. A gas is its own cluster. Those runs are our DFT code's, all-electron and scalar-relativistic, with the functionals in x2c-TZVPPall with added diffuse functions, and with no counterpoise correction. CCSD(T) is on restricted Hartree–Fock orbitals, with a frozen core and frozen natural orbitals, in x2c-TZVPPall, and MP2 adds the step to x2c-QZVPPall with diffuse functions, without extrapolating. Whatever the cluster leaves out, such as most of a molecule's binding by dispersion, stays the hybrid's. As a test of the cut, the change from r²SCAN+rVV10 to HSE06-D3(BJ) in the reaction energy differs by 0.21 eV between cluster and slab, or 25% of that value.", "zero_point_terms": "They are harmonic, from the vibrations of 13 atoms at and around the reacting bonds, with all the others held. Each is for r²SCAN+rVV10's own states, and needn't suit a method whose value is between others. None is given for a value whose free molecule isn't wholly among those atoms.", "warnings": "The optimiser's points go through the program's interface for dynamics, which can warn of a trajectory's energy whenever the search jumps to an unrelated structure. A real change of electronic state at a given structure shows against its single point, and is then listed as a doubt."}, "known_errors": ["This sort of step hasn't been checked against measurements. Where 17 of our saddles' energies from the gas were set against experiments, mostly for small molecules on silicon and metals, r²SCAN+rVV10 was off by 0.38 eV on average (70% of their mean size), and too low in 16. On the same structures the error was 0.30 eV (55%) in rev-vdW-DF2, 0.28 eV (51%) in RPBE.", "In 94 random steps of this kind, a second search with two to four times the tries found a path more than 0.1 eV lower, or one with no barrier, in 6, where barriers averaged 1.0 eV. Six slower ones hadn't ended, and neither search can find a mechanism that wasn't among its routes.", "On our structures, mostly of non-metals, VASP's single points repeated 133 of r²SCAN+rVV10's barriers to 0.008 eV on average (1% of their mean size), and 159 reaction energies to 0.012 eV (1%). A finer k-mesh moved such values by under 0.01 eV on average (under 1%), and by 0.17 eV at most.", "Energies are electronic ones, extrapolated to no smearing, with no zero-point, thermal or entropy terms and no spin–orbit coupling. They hold for this slab and coverage, and the slab's size wasn't varied for this case."], "doubts": ["Some of these results are doubtful; see the notes after them."], "reacting_bonds": {"site_and_mechanism": "the two bonds swap partners", "bonds_to_form": ["Si161–Sn11", "Si162–H159"], "bonds_to_break": ["Si161–Si162", "Sn11–H159"]}, "outcome": "One saddle was found on the path.", "values": [{"quantity": "barrier", "definition": "The energy of the saddle less that of the adsorbed complex. The path itself starts 0.06 eV above the latter, and no barrier between those two was calculated.", "eV": null}, {"quantity": "saddle's energy from the gas", "definition": "The energy of the saddle less that of the reactants apart. It's negative where the saddle lies below the gas's level.", "eV": null}, {"quantity": "reverse barrier", "definition": "The energy of the saddle less that of the path's end.", "eV": null}, {"quantity": "largest rise", "definition": "Each method's own largest rise from one state to a later one, between the reactants and the products, among the states that it calculated. In r²SCAN+rVV10 it's from the adsorbed complex to the saddle.", "eV": null}, {"quantity": "adsorption energy", "definition": "The energy of the adsorbed complex less that of the reactants apart. It's negative where the gas binds, before it reacts. Only places near the reacting sites were searched.", "eV": {"r²SCAN+rVV10": -0.53, "CCSD(T) on a cluster": -0.77, "HSE06-D3(BJ)": -0.82, "rev-vdW-DF2": -0.52, "RPBE": 0.47, "ωB97M-V on a cluster": -0.77}, "agreement": "The slab's 3 methods with dispersion agree on the sign, and span 0.30 eV, or 57% of r²SCAN+rVV10's value. RPBE, without dispersion, has the opposite sign to r²SCAN+rVV10."}, {"quantity": "reaction energy", "definition": "The energy of the products apart less that of the reactants apart. It's negative where the step releases energy. The surface after was relaxed from this path's end, and may not be in its lowest form.", "eV": {"r²SCAN+rVV10": -0.83, "CCSD(T) on a cluster": -1.12, "HSE06-D3(BJ)": -1.09, "rev-vdW-DF2": -0.83, "RPBE": -0.05, "ωB97M-V on a cluster": -1.08}, "agreement": "The slab's 3 methods with dispersion agree on the sign, and span 0.26 eV, or 31% of r²SCAN+rVV10's value. RPBE, without dispersion, has the same sign as r²SCAN+rVV10."}, {"quantity": "reaction energy before anything leaves", "definition": "The energy of the path's end less that of the reactants apart.", "eV": {"r²SCAN+rVV10": -1.02, "CCSD(T) on a cluster": -1.34, "HSE06-D3(BJ)": -1.36, "rev-vdW-DF2": -1.0, "RPBE": 0.17, "ωB97M-V on a cluster": -1.33}, "agreement": "The slab's 3 methods with dispersion agree on the sign, and span 0.36 eV, or 35% of r²SCAN+rVV10's value. RPBE, without dispersion, has the opposite sign to r²SCAN+rVV10."}, {"quantity": "desorption energy of what leaves", "definition": "The energy of the products apart less that of the path's end. It includes the surface's relaxation afterwards, and no barrier to it was searched for.", "eV": {"r²SCAN+rVV10": 0.19, "CCSD(T) on a cluster": 0.22, "HSE06-D3(BJ)": 0.27, "rev-vdW-DF2": 0.17, "RPBE": -0.23, "ωB97M-V on a cluster": 0.25}, "agreement": "The slab's 3 methods with dispersion agree on the sign, and span 0.10 eV, or 53% of r²SCAN+rVV10's value. RPBE, without dispersion, has the opposite sign to r²SCAN+rVV10.", "zero_point_term_to_add_eV": {"r²SCAN+rVV10": -0.05}}], "notes": ["No rate is given, since the barrier or the vibrations that were calculated don't support one."], "states": {"about": "All of these are r²SCAN+rVV10's, unless a key names another method. An atom's number is its place in the cell, and a bonded neighbour is any atom within about 1.3 times the sum of the covalent radii, which at a saddle can be a mere contact. Energies count from the surface before the step, with any arriving gas far away. An imaginary wavenumber is from DFT's curvature along a direction that the optimiser's model gave, so its size is a lower limit. Stiff vibrations are the harmonic ones above 1300 cm⁻¹, of the atoms around the reacting bonds alone. Bader's charges are left out where their basins were doubtful, and on a slab with covalent bonds between like atoms, where their signs can mislead. Löwdin's are on another scale, and are too positive by the electrons that their orbitals miss, as their mean shows. A slab's gap and edges are those of the whole thin slab at its k-points, surface states and underside included, so they aren't the material's own. Those points omit Γ, so they can overstate even the slab's gap, and serve only to compare states. Where a molecule has no bound empty level, its LUMO is a state of its box. The dipole is the whole cell's, and is positive where its positive end is on top.", "in_order": [{"state": "the surface before the step", "is": "a minimum", "lengths_Å": {"Sn11–H159": 1.72}, "stiff_vibrations_per_cm": [1851], "bonded_neighbours_Å": {"Sn11": "H159 1.72, Ge23 2.61, Ge27 2.61, Ge12 2.67", "H159": "Sn11 1.72"}, "loewdin_charges_e": {"Sn11": 0.34, "H159": -0.07, "mean of all atoms": 0.03}, "gap_eV": {"r²SCAN+rVV10": 1.78, "HSE06-D3(BJ)": 2.17}, "band_edges_from_the_vacuum_eV": {"r²SCAN+rVV10": {"highest_filled": -5.12, "lowest_empty": -3.34}, "HSE06-D3(BJ)": {"highest_filled": -5.29, "lowest_empty": -3.12}}, "dipole_e_Å": 0.19}, {"state": "the arriving gas", "is": "a molecule of Si₅H₁₂", "lengths_Å": {"Si161–Si162": 2.34}, "stiff_vibrations_per_cm": [2206, 2215, 2215], "bonded_neighbours_Å": {"Si161": "Si170 2.34, Si174 2.34, Si166 2.34, Si162 2.34", "Si162": "H164 1.49, H165 1.49, H163 1.49, Si161 2.34"}, "loewdin_charges_e": {"Si161": -0.07, "Si162": 0.41, "mean of all atoms": 0.05}, "homo_lumo_gap_eV": {"r²SCAN+rVV10": 6.25, "HSE06-D3(BJ)": 6.84}}, {"state": "the adsorbed complex", "is": "a minimum off the path, the lowest that was found with the gas whole, which may lie at another site", "energy_eV": -0.53, "lengths_Å": {"Si161–Si162": 2.34, "Si166–H151": 2.74, "Si161–H151": 2.95}, "stiff_vibrations_per_cm": [1859, 2182, 2205, 2211], "bonded_neighbours_Å": {"H151": "Ge7 1.54", "Si161": "Si162 2.34, Si170 2.34, Si174 2.34, Si166 2.35", "Si162": "H165 1.49, H163 1.49, H164 1.49, Si161 2.34", "Si166": "H169 1.49, H167 1.49, H168 1.49, Si161 2.35"}, "loewdin_charges_e": {"H151": -0.05, "Si161": -0.07, "Si162": 0.39, "Si166": 0.41, "mean of all atoms": 0.03}, "gap_eV": {"r²SCAN+rVV10": 1.78, "HSE06-D3(BJ)": 2.17}, "dipole_e_Å": 0.16}, {"state": "the path's start", "is": "a minimum", "energy_eV": -0.47, "lengths_Å": {"Si161–Sn11": 4.51, "Si162–H159": 2.74, "Si161–Si162": 2.35, "Sn11–H159": 1.72}}, {"state": "the saddle", "is": "a saddle", "energy_eV": 1.72, "lengths_Å": {"Si161–Sn11": 3.0, "Si162–H159": 1.67, "Si161–Si162": 2.61, "Sn11–H159": 1.93}, "angles_deg": {"Si162–Si161–Sn11": 67, "H159–Sn11–Si161": 75, "Si161–Si162–H159": 91, "Sn11–H159–Si162": 120}, "imaginary_wavenumber_per_cm": 406, "stiff_vibrations_per_cm": [1434, 1986, 2123, 2193], "bonded_neighbours_Å": {"Sn11": "H159 1.93, Ge23 2.66, Ge12 2.68, Ge27 2.73, Si161 3.00, Si162 3.13", "H159": "Si162 1.67, Sn11 1.93", "Si161": "Si166 2.33, Si170 2.36, Si174 2.36, Si162 2.61, Sn11 3.00", "Si162": "H165 1.49, H163 1.50, H164 1.52, H159 1.67, Si161 2.61, Sn11 3.13"}, "loewdin_charges_e": {"Sn11": 0.45, "H159": -0.17, "Si161": -0.25, "Si162": 0.54, "mean of all atoms": 0.03}, "gap_eV": {"r²SCAN+rVV10": 0.97, "HSE06-D3(BJ)": 1.32}, "dipole_e_Å": -0.04}, {"state": "the path's end", "is": "a minimum", "energy_eV": -1.02, "lengths_Å": {"Si161–Sn11": 2.59, "Si162–H159": 1.48, "Si161–Si162": 4.27, "Sn11–H159": 3.38}, "stiff_vibrations_per_cm": [2216, 2229, 2235, 2240], "bonded_neighbours_Å": {"Sn11": "Si161 2.59, Ge27 2.62, Ge23 2.63, Ge12 2.68", "H159": "Si162 1.48", "Si161": "Si166 2.34, Si174 2.34, Si170 2.35, Sn11 2.59", "Si162": "H163 1.48, H165 1.48, H164 1.48, H159 1.48"}, "loewdin_charges_e": {"Sn11": 0.24, "H159": -0.11, "Si161": -0.1, "Si162": 0.53, "mean of all atoms": 0.03}, "gap_eV": {"r²SCAN+rVV10": 1.77, "HSE06-D3(BJ)": 2.16}, "dipole_e_Å": 0.26}, {"state": "the surface after the step", "is": "a minimum", "lengths_Å": {"Si161–Sn11": 2.59}, "bonded_neighbours_Å": {"Sn11": "Si161 2.59, Ge27 2.62, Ge23 2.62, Ge12 2.68", "Si161": "Si166 2.33, Si174 2.34, Si170 2.34, Sn11 2.59"}, "loewdin_charges_e": {"Sn11": 0.24, "Si161": -0.09, "mean of all atoms": 0.03}, "gap_eV": {"r²SCAN+rVV10": 1.77, "HSE06-D3(BJ)": 2.16}, "band_edges_from_the_vacuum_eV": {"r²SCAN+rVV10": {"highest_filled": -5.08, "lowest_empty": -3.31}, "HSE06-D3(BJ)": {"highest_filled": -5.25, "lowest_empty": -3.09}}, "dipole_e_Å": 0.24}, {"state": "the leaving gas", "is": "a molecule of SiH₄", "lengths_Å": {"Si162–H159": 1.48}, "stiff_vibrations_per_cm": [2237, 2242, 2242, 2243], "bonded_neighbours_Å": {"H159": "Si162 1.48", "Si162": "H163 1.48, H165 1.48, H164 1.48, H159 1.48"}, "loewdin_charges_e": {"H159": -0.08, "Si162": 0.56, "mean of all atoms": 0.05}, "homo_lumo_gap_eV": {"r²SCAN+rVV10": 8.81, "HSE06-D3(BJ)": 9.02}}]}, "structures": {"about": "Positions in Å of the reacting groups and the atoms that hold them, with the vacuum along +z. The slab is periodic in its plane, so two bonded atoms may be printed a cell apart. The minima and saddles are r²SCAN+rVV10's.", "the path's start": "Sn11 8.73 7.99 15.51; Ge12 11.39 7.99 15.39; Ge23 8.08 5.92 14.06; Ge27 8.09 10.08 14.08; H159 8.09 7.99 17.11; Si161 7.55 9.58 19.56; Si162 7.45 7.23 19.66; H163 8.76 6.62 19.33; H164 7.08 6.82 21.04; H165 6.41 6.70 18.73; Si166 9.69 10.32 19.01; H167 9.79 11.80 19.14; H168 10.69 9.70 19.92; H169 10.06 9.96 17.61; Si170 5.91 10.48 18.16; H171 6.09 10.09 16.74; H172 4.57 10.01 18.61; H173 5.94 11.97 18.25; Si174 7.09 10.38 21.72; H175 5.77 9.88 22.18; H176 8.13 9.90 22.67; H177 7.07 11.86 21.74", "the saddle": "Sn11 8.84 7.92 15.68; Ge12 11.51 8.02 15.42; Ge23 8.06 5.94 14.08; Ge27 8.09 10.07 14.18; H159 8.99 6.42 16.89; Si161 8.01 9.01 18.35; Si162 9.17 6.68 18.54; H163 10.59 6.28 18.30; H164 9.33 7.25 19.94; H165 8.18 5.60 18.75; Si166 9.75 10.42 19.00; H167 9.27 11.77 19.42; H168 10.46 9.79 20.14; H169 10.73 10.60 17.90; Si170 6.17 10.28 17.58; H171 6.12 10.49 16.10; H172 4.92 9.57 17.97; H173 6.18 11.60 18.25; Si174 7.00 8.52 20.43; H175 6.53 7.11 20.47; H176 7.97 8.75 21.53; H177 5.84 9.42 20.63", "the path's end": "Sn11 8.72 8.02 15.57; Ge12 11.39 8.01 15.39; Ge23 8.09 5.94 14.10; Ge27 8.10 10.06 14.06; H159 10.03 5.89 17.84; Si161 7.73 8.30 17.94; Si162 10.49 5.25 19.10; H163 11.95 5.43 19.23; H164 9.81 5.90 20.25; H165 10.15 3.81 19.07; Si166 9.43 9.09 19.33; H167 9.72 10.49 18.90; H168 9.01 9.11 20.76; H169 10.68 8.30 19.21; Si170 6.12 10.00 17.83; H171 5.83 10.34 16.41; H172 4.85 9.58 18.47; H173 6.60 11.23 18.51; Si174 6.60 6.35 18.57; H175 5.70 5.96 17.45; H176 7.50 5.21 18.86; H177 5.76 6.61 19.77"}, "notes_on_the_results": {"doubts": ["Another proposed path, which might be lower, came to nothing in DFT. It reacted in another way first."]}, "run_times": ["relaxations with the learned potential PET-MAD and D3(BJ) (160 atoms): 27 s on 8 vCPUs (AMD EPYC).", "search for the step's paths with the learned potential PET-MAD and D3(BJ), 2 runs (177 atoms): 5,022 to 12,686 s each on 16 vCPUs (AMD EPYC).", "r²SCAN+rVV10 relaxation in our DFT code, with the learned potential PET-MAD choosing the steps, 9 runs (160 to 177 atoms): 110 to 614 s each on 16 vCPUs (AMD EPYC, Intel Xeon).", "r²SCAN+rVV10 single point in our DFT code, with a search for lower electronic states, 12 runs (160 to 177 atoms): 276 to 826 s each on 16 vCPUs (AMD EPYC, AMD EPYC 9755, Intel Xeon, Intel Xeon 6975P-C).", "r²SCAN+rVV10 relaxation of a molecule in our DFT code, with the learned potential PET-MAD choosing the steps, 3 runs (5 to 17 atoms): 20 to 81 s each on 8 vCPUs (AMD EPYC, Intel Xeon).", "r²SCAN+rVV10 single point of a molecule in our DFT code, with a search for lower electronic states, 3 runs (5 to 17 atoms): 16 to 62 s each on 8 vCPUs (AMD EPYC, Intel Xeon).", "r²SCAN+rVV10 search for saddles and their ends in our DFT code, with the learned potential PET-MAD choosing the steps, 2 runs (177 atoms): 13,248 to 54,265 s each on 16 vCPUs (AMD EPYC, Intel Xeon).", "search for the lowest product with the learned potential PET-MAD and D3(BJ) (177 atoms): 459 s on 16 vCPUs (AMD EPYC).", "rev-vdW-DF2 single point of a molecule in our DFT code, with a search for lower electronic states, 3 runs (5 to 17 atoms): 16 to 40 s each on 8 vCPUs (AMD EPYC, Intel Xeon).", "RPBE single point of a molecule in our DFT code, with a search for lower electronic states, 3 runs (5 to 17 atoms): 9 to 18 s each on 8 vCPUs (AMD EPYC, Intel Xeon).", "HSE06-D3(BJ) single point of a molecule in our DFT code, with a search for lower electronic states, 3 runs (5 to 17 atoms): 18 to 49 s each on 8 vCPUs (AMD EPYC 9755, Intel Xeon).", "ωB97M-V single point of a molecule in our DFT code, with a search for lower electronic states, 2 runs (5 to 17 atoms): 43 to 479 s each on 8 vCPUs (AMD EPYC, Intel Xeon).", "rev-vdW-DF2 single point in our DFT code, with a search for lower electronic states, 3 runs (160 to 177 atoms): 399 to 808 s each on 16 vCPUs (Intel Xeon).", "RPBE single point in our DFT code, with a search for lower electronic states, 3 runs (160 to 177 atoms): 200 to 511 s each on 16 vCPUs (AMD EPYC, Intel Xeon).", "HSE06-D3(BJ) single point in our DFT code, with a search for lower electronic states, 3 runs (160 to 177 atoms): 50 s each on one H100.", "ωB97M-V single point in our DFT code, with a search for lower electronic states, 3 runs (160 to 177 atoms): 140 to 147 s each on one H100.", "r²SCAN+rVV10 force constants by finite differences in our DFT code, 7 runs (160 to 177 atoms): 1,365 to 11,711 s each on 16 vCPUs (AMD EPYC, AMD EPYC 9755, Intel Xeon).", "r²SCAN+rVV10 force constants by finite differences in our DFT code, 3 runs (5 to 17 atoms): 66 to 520 s each on 8 vCPUs (AMD EPYC, Intel Xeon).", "rev-vdW-DF2 single points on 4 structures in our DFT code, with a search for lower electronic states (177 atoms): 2,842 s on 16 vCPUs (Intel Xeon).", "RPBE single points on 4 structures in our DFT code, with a search for lower electronic states (177 atoms): 2,709 s on 16 vCPUs (Intel Xeon).", "HSE06-D3(BJ) single points on 4 structures in our DFT code, with a search for lower electronic states (177 atoms): 179 s on one H100.", "single points of a molecule or a capped cluster in HSE06-D3(BJ), ωB97M-V, r²SCAN+rVV10, in a triple-zeta basis, in our DFT code, 7 runs (5 to 31 atoms): 4 to 80 s each on 8 vCPUs (AMD EPYC, AMD EPYC 9755, Intel Xeon).", "CCSD(T) of a molecule or a capped cluster in a triple-zeta basis, with MP2 in a quadruple-zeta one, in our DFT code (14 atoms): 56 s on 16 vCPUs (Intel Xeon).", "CCSD(T) of a molecule or a capped cluster in a triple-zeta basis, with MP2 in a quadruple-zeta one, in our DFT code, 2 runs (5 to 17 atoms): 5 to 114 s each on 8 vCPUs (AMD EPYC 9755, Intel Xeon).", "CCSD(T) of a molecule or a capped cluster in a triple-zeta basis, with MP2 in a quadruple-zeta one, in our DFT code, 4 runs (26 to 31 atoms): 211 to 446 s each on 32 vCPUs (AMD EPYC, Intel Xeon 6975P-C, Intel Xeon Platinum 8488C)."]}